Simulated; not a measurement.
{"formula": "ZnTe", "space_group": "P6_3mc", "property": "electronic permittivity and Born charges", "method": {"name": "HSE06 perturbation theory, with the ions held, on the structure from r²SCAN+rVV10", "program": "dft", "known_error": "In our tests of HSE06 on 19 crystals without moments, the electronic permittivity was typically 2% from the measured one, and at worst 35% too low."}, "notes": ["The indices and the reflectance, at normal incidence, hold well below the gap and above the vibrations, and the polarisability is by Clausius and Mossotti's relation. A single permittivity is a mean over directions, and the single index and the reflectance follow from the mean electronic permittivity. The principal indices are listed lowest first, and the birefringence is their spread.", "Tensors have x along a and y in the plane of a and b, and a Born tensor is that of the atom at its site's listed position, with a row for each direction of the field.", "The structure's stability wasn't tested in HSE06.", "The values leave out spin–orbit coupling.", "The remaining notes are on the crystal's structure and ground state.", "A real form can lie above another if it is made at high pressure or temperature. DFT can also misrank two forms, as r²SCAN puts rutile above anatase, and hcp Co above bcc.", "The gap in r²SCAN+rVV10 is typically 20 to 30% too narrow, by our tests.", "With spin–orbit coupling a gap in r²SCAN+rVV10 is usually too narrow, so it needn't be nearer the real one than the gap without."], "values": {"electronic_permittivity": 7.2, "refractive_index": 2.68, "principal_refractive_indices": [2.672, 2.672, 2.702], "birefringence": 0.03, "reflectance_below_the_gap": 0.209, "electronic_polarisability_Å3_per_formula_unit": 9.05, "electronic_permittivity_tensor": [[7.14, 0, 0], [0, 7.14, 0], [0, 0, 7.3]], "born_charges_e": [{"site": "Zn", "mean": 1.96, "tensor": [[1.92, 0, 0], [0, 1.92, 0], [0, 0, 2.04]]}, {"site": "Te", "mean": -1.96, "tensor": [[-1.92, 0, 0], [0, -1.92, 0], [0, 0, -2.04]]}]}, "measured": ["Measured on ZnTe (F-43m): electronic permittivity 7.28.", "Measured on ZnTe (F-43m): electronic permittivity 7.3 (optical dielectric constant).", "Measured on ZnTe (F-43m): refractive index 3.1 (single crystal, at 590 nm).", "Measured on ZnTe (F-43m): refractive index 2.79 (at 1064 nm).", "Measured on ZnTe (cubic, F-43m): refractive index 2.7 (at 10600 nm)."], "structure": {"cell": {"a": 4.288, "c": 7.066}, "sites": [["Zn", "2b", "1/3", "2/3", 0], ["Te", "2b", "1/3", "2/3", 0.3732]], "relaxed_in": "r²SCAN+rVV10", "starting_structure": "a measured one from the Crystallography Open Database"}, "ground_state": {"method": "r²SCAN+rVV10", "program": "dft", "energy_above_hull_meV_per_atom": 6, "magnetic_order": "none"}, "notes_on_the_results": {"notes": ["The remaining notes are on the crystal's structure and ground state.", "The crystal lies 6 meV per atom above another structure of this formula, a measured one (COD 1523214) in space group F-43m."]}, "run_times": {"this_property": ["HSE06 single point (4 atoms, 48 k-points): 12 s on 16 vCPUs (Intel Xeon).", "HSE06 DFPT permittivity and Born charges with their ground state (4 atoms, 48 k-points, 600-point k-mesh for the field's response in a reduced basis, 18-point k-mesh for the exact exchange in that response): 3.8 min on 16 vCPUs (AMD EPYC).", "Together these used 65 vCPU-minutes."]}}